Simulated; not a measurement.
{"formula": "SrAgP", "space_group": "P6_3/mmc", "property": "point defect", "of": {"defect": "interstitial H"}, "method": {"name": "r²SCAN supercell at one k-point, searched from several starting structures in PBEsol, corrected for its size, and set against HSE06's band edges", "program": "VASP 6.6.1, with our DFT code for the band edges and the permittivity, and pydefect 0.10.1 for the correction", "known_error": "Hydrogen's levels were 0.07 eV from measured ones on average in eight semiconductors; formation energies were 0.5 eV off for Schottky and Frenkel pairs, nearly all in halides, and a like calculation of neutral oxygen vacancies was 0.8 eV off."}, "notes": ["Charges from +1 to −1 were calculated, in a supercell of 48 atoms whose images lie 11.3 Å apart. There, at one mean-value k-point, away from Γ, VASP relaxed eleven defect structures with PBEsol, and then, with r²SCAN, the best at each charge that the defect held. A relaxation stops, often at its first step in the second functional, once it is predicted to gain under 4 meV more in the first or 8 meV in the second, and that gain is counted. One that runs out of steps may have up to 50 meV left. The size correction (after Kumagai and Oba) uses a static permittivity of 20 to 24 by axis.", "H₂ is taken as no richer than at 1000 K and 1 bar, and all else is at 0 K."], "caution": "Some of these results are doubtful; see the notes after them.", "structure": {"cell": {"a": 4.407, "c": 8.321}, "sites": [["Sr", "2a", 0, 0, 0], ["Ag", "2c", "1/3", "2/3", 0.25], ["P", "2d", "1/3", "2/3", 0.75]], "relaxed_in": "r²SCAN", "starting_structure": "a measured one from the Crystallography Open Database"}, "values": {"host_band_gap_eV": 0.89, "stable_charges": [1, -1], "further_charges_may_be_stable": true, "transition_levels": [{"charges": "+1/-1", "above_valence_band_eV": 0.05, "below_conduction_band_eV": 0.83}], "formation_energy_with_fermi_level_at_valence_band_top_eV": {"+1": 1.33, "-1": 1.43}, "formation_energy_with_fermi_level_in_mid_gap_eV": 0.99, "growth_for_these_energies": {"favours_the_defect": "most", "chemical_potentials_from_elements_at_0_K_eV": {"H": -0.71}, "in_equilibrium_with": ["H₂ gas at 1000 K and 1 bar"]}}, "ground_state": {"method": "r²SCAN", "program": "our DFT code", "energy_above_hull_meV_per_atom": 0, "magnetic_order": "none"}, "notes_on_the_results": {"notes": ["Aligned by the mean electrostatic potential, HSE06's valence-band top lies 0.28 eV below r²SCAN's, and its conduction-band bottom 0.03 eV above r²SCAN's, whose gap is 0.58 eV with the supercell's settings. Unless it is said below, a deep level stays put while those edges move, so its depth changes by that edge's shift.", "The level (+1/−1) takes more than one electron at once, but there the charge 0 lies 0.05 eV higher by a hydrogen-like estimate, so near that a negative U isn't shown.", "At a charge of +1, it has 1 P at 1.45 Å. At a charge of −1, it has 1 Ag at 1.83 Å and 3 Sr at 2.45 Å.", "The level (+1/−1) lies inside r²SCAN's own valence band, and would leave the gap if it moved with that edge to HSE06's. The level (+1/−1) lies so near the valence-band top that the charge +1 may not be stable. Only its likeliest places were calculated, so a lower one may have been missed. Only the nearest neighbours are listed, so longer bonds may be left out.", "The remaining notes are on the crystal's structure and ground state.", "At its size, the gap in r²SCAN is typically 20 to 40% too narrow, by our tests, and can be under half the real one."]}, "run_times": {"this_property": ["Our DFT code, r²SCAN single point (6 atoms, 75 k-points): 5 s on 4 vCPUs (AMD EPYC).", "Our DFT code, HSE06 single point with band energies (6 atoms, 144 k-points, bands at 1 k-point): 20 s on 16 vCPUs (AMD EPYC).", "Our DFT code, r²SCAN single point with band energies (6 atoms, 196 k-points, bands at 4 k-points): 8 s on 4 vCPUs (AMD EPYC).", "Our DFT code, r²SCAN DFPT Γ-point phonons, permittivity and Born charges with their ground state (6 atoms, 405 k-points, further k-points of its own for the field's response): 49 s on 16 vCPUs (AMD EPYC).", "pydefect, finite-size charge corrections, 11 runs: 2 to 3 s each on 4 vCPUs, summing to 24 s.", "Its runs, timed or not, include those on the perfect crystal, and any on an element, but not those behind its hull of competing phases."]}}